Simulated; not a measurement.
{"material": "amorphous Al₂O₃", "defect": "F in place of O", "method": "These results are calculated by density functional theory, in the hybrid HSE06 unless a key names another functional. The film is modelled by 6 periodic cells, with no surface, which were chosen from 8 for a low energy and a wide gap. First the learned potential PET-MAD-S 1.6 quenched them from the melt at about 60 K/ps, with springs to keep hot anions from pairing. r²SCAN then aged each by keeping whichever of over 100 local disturbances lowered it, and r²SCAN+rVV10 relaxed it to zero stress. Plain r²SCAN then relaxed its atoms once more. Each site is a random O atom of a cell. The film only relaxes about the defect, and isn't melted or annealed with it, so an impurity that was there during growth may be bonded otherwise. Our plane-wave PAW DFT code relaxed each charge at fixed volume and spin, first in r²SCAN (500 eV) from distorted starts and from the neighbouring charges' structures, and then in HSE06 (450 eV) from the best of those, at the k-point (¼, ¼, ¼), with Γ too for the band edges. Spin–orbit coupling and zero-point motion are left out. Charged cells have Kumagai and Oba's correction, and vertical levels that of Gake et al., both in our own code, with the film's dielectric constants from perturbation theory in r²SCAN, at Γ in one to three of its cells.", "known_error": "In our tests, mostly on vacancies, H and main-group guests in oxides and nitrides, a site's thermodynamic level in HSE06 moved by 0.05 eV in VASP at the same structures (root mean square), by 0.2 in a cell four times as large, and by 0.2 with 60% more starts, which moved a mean of six sites by 0.1. Most hardly moved, and a few by 1 eV or more. Those starts moved HSE06's vertical levels by 0.4 eV, and formation energies in both HSE06 and r²SCAN by 0.2, apart from two sites in Si₃N₄. Where we compared them, HSE06's gaps of such cells lay from about 1.5 eV under measured ones (SiO₂ and AlN) to about 1 over (Nb₂O₅), so whether a level near an edge is in a real film's gap isn't settled.", "check_against_measurements": "In HSE06, eleven vertical levels in amorphous oxides were 0.9 eV from measured absorption, photoemission and detrapping energies (root mean square), which misses our bar of 0.6, though an absorption also has the attraction that these leave out. The error in a change was 1.2 eV, against 2.1 for predicting none. HSE06's thermodynamic levels in two silicate glasses failed against redox potentials in melts: under 80% of pairs were in order, and changes were worse than predicting none. A melt compensates each charge and these cells don't, and the errors follow the defect's charge, by about 1 eV for each unit.", "warnings": [], "definitions": "A level is the Fermi level at which two relaxed charges are equal in energy, whatever barrier lies between them. A vertical level keeps the atoms of its first charge, and has no attraction between electron and hole. Each method's edges are its own highest filled and lowest empty levels of the same cell with nothing added. They can be tail states, and they and the film's own traps can lie on the miscoordinated atoms that a fast quench leaves. U is the level at which a charge gains an electron less that at which it loses one. It is given only at sites where every carrier is on or beside the defect, so its mean needn't be the difference of the mean levels. A carrier counts as spread if under about half of it lies in a sphere of 15 atoms' volume. So small a cell can't hold a shallow, hydrogen-like state. A state with no unpaired electron is spin-restricted. Each method has its own state of each charge, which is the lowest that it found, except that one with a spread carrier has to be 0.7 eV lower to count, and one with a carrier trapped elsewhere 0.5 eV. Charges that weren't tried can be lower, as the film itself can trap further carriers. A bond is any contact within 0.45 Å of the covalent radii's sum that no third atom bridges at over 80°. Formation energies have the Fermi level at the method's own valence edge, and exchange atoms with F₂ molecules and O₂ molecules. They leave out what the glass itself gained, where undoing the defect shows a gain.", "charges_tried": ["+1", "0", "−1"], "sites": 6, "levels": [{"charges": "+1/0", "above_valence_edge_in_hse06_ev": {"mean": 5.41, "standard_deviation": 0.42, "sites": 6}, "below_conduction_edge_in_hse06_ev": {"mean": 0.06, "standard_deviation": 0.33, "sites": 6}, "above_valence_edge_by_site_in_hse06_ev": [5.62, 5.65, 5.74, 5.3, 5.53, 4.61], "above_valence_edge_where_all_carriers_are_on_or_beside_the_defect_in_hse06_ev": {"mean": 5.55, "standard_deviation": 0.19, "sites": 4}, "above_valence_edge_in_r2scan_ev": {"mean": 4.49, "standard_deviation": 0.42, "sites": 6}, "notes_on_hse06": ["At 4 of the 6 sites the spin changes on the atoms beside the F, and hardly on the F itself.", "At 3 of the 6 sites it lies above the conduction edge, so charge 0 is at best metastable.", "At 2 of the 6 sites a carrier lies mainly on the film's atoms beyond the defect's first neighbours at charge 0, in a trap that the film has anyway or that the defect made."]}, {"charges": "0/−1", "above_valence_edge_in_hse06_ev": {"mean": 4.4, "standard_deviation": 0.69, "sites": 6}, "below_conduction_edge_in_hse06_ev": {"mean": 1.07, "standard_deviation": 0.57, "sites": 6}, "above_valence_edge_by_site_in_hse06_ev": [5.47, 4.39, 4.36, 4.78, 3.5, 3.88], "above_valence_edge_where_all_carriers_are_on_or_beside_the_defect_in_hse06_ev": {"mean": 4.39, "sites": 1}, "above_valence_edge_in_r2scan_ev": {"mean": 3.58, "standard_deviation": 0.72, "sites": 6}, "notes_on_hse06": ["At 3 of the 6 sites a carrier lies mainly on the film's atoms beyond the defect's first neighbours at charge −1, in a trap that the film has anyway or that the defect made.", "At 2 of the 6 sites a carrier lies mainly on the film's atoms beyond the defect's first neighbours at charge 0 and −1, in a trap that the film has anyway or that the defect made.", "At 1 of the 6 sites the spin changes on the atoms beside the F, and hardly on the F itself."]}, {"charges": "+1/−1", "above_valence_edge_in_hse06_ev": {"mean": 4.9, "standard_deviation": 0.46, "sites": 6}, "below_conduction_edge_in_hse06_ev": {"mean": 0.56, "standard_deviation": 0.32, "sites": 6}, "above_valence_edge_by_site_in_hse06_ev": [5.54, 5.02, 5.05, 5.04, 4.52, 4.24], "above_valence_edge_where_all_carriers_are_on_or_beside_the_defect_in_hse06_ev": {"mean": 5.02, "sites": 1}, "above_valence_edge_in_r2scan_ev": {"mean": 4.03, "standard_deviation": 0.48, "sites": 6}, "notes_on_hse06": ["At 5 of the 6 sites a carrier lies mainly on the film's atoms beyond the defect's first neighbours at charge −1, in a trap that the film has anyway or that the defect made."]}], "vertical_levels": [{"from_charge": "0", "to_charge": "+1", "above_valence_edge_in_hse06_ev": {"mean": 2.96, "standard_deviation": 0.39, "sites": 4}, "below_conduction_edge_in_hse06_ev": {"mean": 2.5, "standard_deviation": 0.37, "sites": 4}, "above_valence_edge_by_site_in_hse06_ev": [null, 2.77, 3.53, 2.67, 2.86, null], "notes_on_hse06": ["At 2 of the 6 sites there is no value, as a carrier lay away from the defect, the orbital nearest the gap wasn't the defect's, the changed state wasn't found on it, or a calculation failed. The mean leaves such sites out."]}], "u_by_charge_in_hse06_ev": {"0": {"mean": -1.26, "sites": 1}}, "states_in_hse06": [{"charge": "+1", "sites_where_it_is_the_lowest_of_the_charges_tried_somewhere_in_the_gap": 6, "sites_by_unpaired_electrons": {"0": 6}, "bonds_of_the_added_F": {"Al": {"mean_number": 2.7, "mean_length_angstrom": 1.92}}, "formation_energy_in_hse06_ev": {"mean": -2.96, "standard_deviation": 0.48, "sites": 6}, "formation_energy_in_r2scan_ev": {"mean": -2.12, "standard_deviation": 0.37, "sites": 6}}, {"charge": "0", "sites_by_where_its_carriers_lie": {"on or beside the defect": 4, "some trapped elsewhere in the film": 2}, "sites_where_it_is_the_lowest_of_the_charges_tried_somewhere_in_the_gap": 0, "sites_by_unpaired_electrons": {"1": 6}, "sites_by_element_with_most_spin": {"Al": 6}, "the_guests_spin_and_bonds_are_of": "the 4 of these sites with no carrier elsewhere", "spin_on_the_added_F_where_the_state_has_unpaired_electrons": {"mean": 0.09, "standard_deviation": 0.02, "sites": 4}, "bonds_of_the_added_F": {"Al": {"mean_number": 2.0, "mean_length_angstrom": 1.85}}, "formation_energy_in_hse06_ev": {"mean": 2.45, "standard_deviation": 0.5, "sites": 6}, "formation_energy_in_r2scan_ev": {"mean": 2.37, "standard_deviation": 0.35, "sites": 6}}, {"charge": "−1", "sites_by_where_its_carriers_lie": {"some trapped elsewhere in the film": 5, "on or beside the defect": 1}, "sites_where_it_is_the_lowest_of_the_charges_tried_somewhere_in_the_gap": 6, "sites_by_unpaired_electrons": {"0": 6}, "the_guests_spin_and_bonds_are_of": "the 1 of these sites with no carrier elsewhere", "bonds_of_the_added_F": {"Al": {"mean_number": 2.0, "mean_length_angstrom": 1.9}}, "formation_energy_in_hse06_ev": {"mean": 6.84, "standard_deviation": 0.63, "sites": 6}, "formation_energy_in_r2scan_ev": {"mean": 5.95, "standard_deviation": 0.66, "sites": 6}}], "film": {"cells": 6, "atoms_in_a_cell": {"Al": 44, "O": 66}, "atoms_of_all_its_cells_by_number_of_bonds_in_r2scan": {"Al": {"4": 123, "5": 122, "6": 19}, "O": {"2": 13, "3": 342, "4": 41}}, "density_in_r2scan_rvv10_g_per_cm3": 3.18, "static_dielectric_constant_in_r2scan": 7.95, "electronic_dielectric_constant_in_r2scan": 2.79, "gap_in_hse06_ev": 5.46, "gap_in_r2scan_ev": 4.36, "cells_found_to_trap_one_hole_stably_with_nothing_added_in_hse06": "6 of 6", "level_of_that_hole_above_valence_edge_in_hse06_ev": {"mean": 0.62, "standard_deviation": 0.25, "sites": 6}, "cells_found_to_trap_one_electron_stably_with_nothing_added_in_hse06": "0 of 6"}, "run_times": ["a batch of r²SCAN relaxations in our DFT code, 106 runs (110 atoms): 11 to 679 s each on 16 vCPUs (AMD EPYC).", "a batch of r²SCAN single points in our DFT code, 6 runs (110 atoms): 9 to 12 s each on 16 vCPUs (AMD EPYC).", "a batch of HSE06 relaxations in our DFT code, 32 runs (2 to 110 atoms): 12 to 799 s each on 16 vCPUs (AMD EPYC).", "a batch of HSE06 single points in our DFT code, 10 runs (110 atoms): 19 to 173 s each on 16 vCPUs (AMD EPYC)."]}